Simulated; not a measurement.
{"formula": "C16H18O2S", "space_group": "P2_1", "property": "Bader charges", "method": {"name": "r²SCAN+rVV10, with Bader's analysis of the density", "program": "our DFT code", "known_error": "In our tests on over 100 crystals, our DFT code's and VASP's mean charges of an element differed by 0.01 e in the median, and by about 0.3 e at most, in perchlorates, where our DFT code's match a calculation with all the electrons."}, "notes": ["Sites are numbered by element in the order of the structure's list, and are given only where an element's atoms differ by 0.05 e or more.", "A Bader charge is not an oxidation state: in a salt it's usually smaller, and in an alloy it also counts how the atoms share the space.", "Our own script averages the atoms' charges, and gives any maximum of the density on a bond between two like atoms of a non-metal or metalloid to those atoms.", "The remaining notes are on the crystal's structure and ground state.", "In a crystal of molecules, the gap in r²SCAN+rVV10 was typically 35 to 45% narrower than by G₀W₀ in our tests."], "caution": "The crystal's structure or ground state is in some doubt; see the notes after the results.", "values": {"mean_charges_e": {"C": 0.09, "H": 0.05, "O": -1.16, "S": -0.03}, "charges_of_unlike_sites_e": {"C1": -0.02, "C2": -0.04, "C3": -0.02, "C4": -0.03, "C5": -0.02, "C6": -0.03, "C7": -0.02, "C8": 0.51, "C9": 0.49, "C10": -0.16, "C11": 0.45, "C12": -0.04, "C13": -0.03, "C14": -0.04, "C15": -0.02, "C16": 0.45, "H1": 0.04, "H2": 0.03, "H3": 0.01, "H4": 0.06, "H5": 0.08, "H6": 0.07, "H7": 0.06, "H8": 0.04, "H9": 0.04, "H10": 0.06, "H11": 0.04, "H12": 0.06, "H13": 0.05, "H14": 0.07, "H15": 0.06, "H16": 0.04, "H17": 0.07, "H18": 0.05}, "mean_basin_volumes_Å3": {"C": 10.1, "H": 6.5, "O": 15.0, "S": 27.2}}, "structure": {"cell": {"a": 8.309, "b": 5.207, "c": 16.218, "beta": 105.15}, "sites": [["C", "2a", -0.0332, 0, 0.2669], ["C", "2a", 0.1574, 0.3537, 0.5791], ["C", "2a", 0.1606, 0.0422, 0.9842], ["C", "2a", 0.1714, 0.3689, 0.4961], ["C", "2a", 0.1934, 0.0541, 0.905], ["C", "2a", 0.2135, 0.5264, 0.7302], ["C", "2a", 0.2342, 0.5346, 0.6408], ["C", "2a", 0.2242, 0.2302, 0.0455], ["C", "2a", 0.2642, 0.5669, 0.4726], ["C", "2a", 0.2928, 0.2505, 0.8859], ["C", "2a", 0.253, 0.3901, 0.1849], ["C", "2a", 0.3282, 0.7278, 0.6166], ["C", "2a", 0.3442, 0.7459, 0.5334], ["C", "2a", 0.3203, 0.4306, 0.0267], ["C", "2a", 0.3556, 0.437, 0.9475], ["C", "2a", 0.3653, 0.7729, 0.3657], ["H", "2a", -0.0219, 0.0013, 0.2013], ["H", "2a", 0.0216, 0.8219, 0.2971], ["H", "2a", 0.0381, 0.1618, 0.3011], ["H", "2a", 0.0858, 0.1974, 0.596], ["H", "2a", 0.086, 0.8884, 0], ["H", "2a", 0.11, 0.2287, 0.4489], ["H", "2a", 0.142, 0.9089, 0.8575], ["H", "2a", 0.2675, 0.7016, 0.7632], ["H", "2a", 0.2067, 0.5825, 0.1638], ["H", "2a", 0.2127, 0.3365, 0.2411], ["H", "2a", 0.3185, 0.9614, 0.3782], ["H", "2a", 0.388, 0.8708, 0.6632], ["H", "2a", 0.3521, 0.7523, 0.2975], ["H", "2a", 0.3697, 0.5803, 0.0726], ["H", "2a", 0.4172, 0.8997, 0.5168], ["H", "2a", 0.3893, 0.3898, 0.2003], ["H", "2a", 0.4334, 0.59, 0.934], ["H", "2a", 0.4969, 0.7579, 0.4001], ["O", "2a", 0.1853, 0.2035, 0.1213], ["O", "2a", 0.27, 0.5711, 0.3894], ["S", "2a", 0.3421, 0.2562, 0.7861]], "relaxed_in": "r²SCAN+rVV10", "starting_structure": "a measured one from the Crystallography Open Database"}, "ground_state": {"method": "r²SCAN+rVV10", "program": "our DFT code", "energy_above_hull_meV_per_atom": 170, "magnetic_order": "none"}, "notes_on_the_results": {"notes": ["The remaining notes are on the crystal's structure and ground state.", "The crystal's relaxation moved far from the starting structure.", "Its volume ends 6% smaller than in the measured structure from which it began. The calculation leaves out thermal and zero-point expansion."]}, "run_times": {"this_property": ["Our DFT code, r²SCAN+rVV10 single point with Bader charges (74 atoms, 60 k-points): 75 s on 16 vCPUs (Intel Xeon)."]}}